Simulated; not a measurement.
{"formula": "Sr2PrSbO6", "space_group": "P2_1/c", "property": "band gap", "method": {"name": "HSE06, without phonons or spin–orbit coupling, but for the values that name the coupling", "program": "our DFT code"}, "notes": ["Real 4f levels can lie within the gap, and absorb light below it.", "Coordinates of k are in the reciprocal axes of the conventional cell.", "The remaining notes are on the crystal's structure and ground state.", "Pr is calculated as trivalent, with its 4f electrons held in the core, so their moment and levels are left out. Its PAW file is pslibrary's, regenerated with an added f projector that was set by agreement with VASP.", "Pr's filled 4f level can really lie above the anions' bands, and narrow the gap greatly. Pr₂O₃'s measured optical gap is 3.9 eV (quoted by Boust et al., arXiv:2110.00400), while in our test HSE06 gave 5.3 with Pr's 4f shell frozen.", "The ground state's values with spin–orbit coupling are our DFT code's without it, plus the changes that VASP finds in r²SCAN, since our DFT code can't add it with our PAW files that hold 4f electrons in the core."], "caution": "The crystal's structure or ground state is in some doubt; see the notes after the results.", "structure": {"cell": {"a": 5.898, "b": 6.03, "c": 10.241, "beta": 124.74}, "sites": [["Sr", "4e", 0.2617, 0.0432, 0.7498], ["Pr", "2a", 0, 0, 0], ["Sb", "2d", 0.5, 0, 0.5], ["O", "4e", 0.1801, 0.0342, 0.2731], ["O", "4e", 0.2746, 0.6869, 0.0462], ["O", "4e", 0.3721, 0.2283, 0.0536]], "relaxed_in": "r²SCAN", "starting_structure": "a calculated one from the Open Quantum Materials Database"}, "values": {"band_gap_eV": 5.48, "gap_type": "indirect", "valence_top_at": "zone-boundary point k = (0, 0.5, 0.5)", "conduction_bottom_at": "Γ", "least_direct_gap_eV": 5.66, "least_direct_gap_at": "Γ", "band_gap_with_spin_orbit_eV": 5.46, "least_direct_gap_with_spin_orbit_eV": 5.66}, "ground_state": {"method": "r²SCAN", "program": "our DFT code", "energy_above_hull_meV_per_atom": 0, "band_gap_eV": 4.42, "band_gap_with_spin_orbit_eV": 4.4, "magnetic_order_without_4f_moments": "none"}, "notes_on_the_results": {"notes": ["The gap with spin–orbit coupling is HSE06's, less the 0.02 eV that the coupling takes from the gap in VASP's r²SCAN on this structure. That is only an estimate. The least direct gap with it is estimated in the same way. The coupling can't be added in our DFT code, since our PAW files with 4f electrons in the core are only scalar-relativistic.", "The remaining notes are on the crystal's structure and ground state.", "Learned potentials relaxed some other structures of this formula and put them higher, and DFT didn't calculate them, so one may still be lower."], "on_the_method": {"known_error": "In our tests on crystals other than halides to which it gave 4 to 6 eV, HSE06 missed 14 measured band gaps by 0.4 eV on average, nearly always too narrow, and 28 edges of absorption by as much, either way."}}, "run_times": {"this_property": ["Our DFT code, HSE06 single point with band energies (20 atoms, 24 k-points, bands at 6 k-points): 2.3 min on 16 vCPUs (AMD EPYC)."]}}